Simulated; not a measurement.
{"formula": "Ce5Am2O13", "space_group": "R3m", "property": "relaxed structure and formation energy", "method": {"name": "r²SCAN", "program": "dft", "known_error": "On compounds of Pa to Cm in our tests, with or without rVV10, it missed over 50 measured formation enthalpies by 0.07 to 0.08 eV per atom and 147 volumes by 2.2% on average."}, "notes": ["DFT took every step of the relaxation. No distortion of lower symmetry was looked for, except any that an order of spins or orbitals brings, so the crystal may be unstable against one.", "The values with spin–orbit coupling rest on a further run, with no atom moved and the spins started along c. All the others leave it out. With Pa to Cm we haven't tested the coupling's effect on the formation energy against measurement, and it can differ much between functionals and between programs.", "The hull is built from a list of measured and predicted phases of these elements, in the same method. Most of those were relaxed by a learned potential and then loosely by DFT, which in a few left the potential's cell as it was.", "In our tests the cohesive energies of Th to Cm missed by up to 1 eV per atom.", "The density takes Am's mass number as 243.", "A label such as Ce1 counts that element's sites, in the structure's order.", "The formation energy is relative to fcc Ce, distorted double hcp Am (antiferromagnetic in r²SCAN, unlike the real metal) and O₂ molecules.", "Our list of phases has no other structure of this formula, so none was compared.", "Nearly all the compounds of Am from which the hull is built are copies of like elements' compounds, so a missing competing phase is likelier than usual.", "r²SCAN leaves the 4f electron of trivalent Ce at the Fermi level, which can make an insulator a metal. A partly filled 4f shell has several states in r²SCAN, and a calculation can end in one that is up to 0.1 eV per atom above the lowest.", "A partly filled 5f shell has several states in r²SCAN, and a calculation can end in one that is up to 0.1 eV per atom above the lowest, with another gap and another ranking of the magnetic orders. In our tests against measurement, r²SCAN bound trivalent americium too weakly, by about 0.8 eV for each Am atom, and tetravalent by 0.4. So it can make americium divalent where it really isn't.", "The moments on americium are the spins alone, without the orbital moment. In trivalent americium, the usual kind, the orbital moment cancels the spin, so americium may really have no moment.", "Americium has no stable isotope, so this crystal is radioactive.", "r²SCAN can give a metal moments that are too large, or that the real one lacks, and can choose the wrong order."], "caution": "Some of these results are doubtful; see the notes after them.", "structure": {"cell": {"a": 3.846, "c": 66.309}, "sites": [["Ce", "3a", 0, 0, 0], ["Ce", "3a", 0, 0, 0.142], ["Ce", "3a", 0, 0, 0.2861], ["Ce", "3a", 0, 0, 0.428], ["Ce", "3a", 0, 0, 0.714], ["Am", "3a", 0, 0, 0.5723], ["Am", "3a", 0, 0, 0.855], ["O", "3a", 0, 0, 0.035], ["O", "3a", 0, 0, 0.1061], ["O", "3a", 0, 0, 0.1776], ["O", "3a", 0, 0, 0.2457], ["O", "3a", 0, 0, 0.3209], ["O", "3a", 0, 0, 0.3921], ["O", "3a", 0, 0, 0.4631], ["O", "3a", 0, 0, 0.5389], ["O", "3a", 0, 0, 0.6064], ["O", "3a", 0, 0, 0.678], ["O", "3a", 0, 0, 0.7491], ["O", "3a", 0, 0, 0.8201], ["O", "3a", 0, 0, 0.9639]], "relaxed_in": "r²SCAN", "before_relaxation": {"source": "a guess, made by putting other elements into another crystal's structure, with its cell estimated from like compounds, by learned potentials and a fit to DFT's volumes", "space_group": "R3m", "cell": {"a": 3.829, "c": 66.804}, "sites": [["Ce", "3a", 0, 0, 0], ["Ce", "3a", 0, 0, 0.1423], ["Ce", "3a", 0, 0, 0.2863], ["Ce", "3a", 0, 0, 0.4284], ["Ce", "3a", 0, 0, 0.7142], ["Am", "3a", 0, 0, 0.5721], ["Am", "3a", 0, 0, 0.8542], ["O", "3a", 0, 0, 0.0347], ["O", "3a", 0, 0, 0.106], ["O", "3a", 0, 0, 0.1768], ["O", "3a", 0, 0, 0.2454], ["O", "3a", 0, 0, 0.3205], ["O", "3a", 0, 0, 0.3918], ["O", "3a", 0, 0, 0.4629], ["O", "3a", 0, 0, 0.5395], ["O", "3a", 0, 0, 0.6076], ["O", "3a", 0, 0, 0.6775], ["O", "3a", 0, 0, 0.7489], ["O", "3a", 0, 0, 0.8196], ["O", "3a", 0, 0, 0.9638]]}}, "values": {"formation_energy_eV_per_atom": -3.578, "energy_above_hull_meV_per_atom": 13, "cohesive_energy_eV_per_atom": 6.65, "band_gap_eV": 0.0, "states_at_fermi_level_per_eV_per_atom": 0.29, "unenhanced_sommerfeld_coefficient_mJ_per_K2_per_mol_of_atoms": 0.68, "density_g_per_cm3": 8.18, "volume_Å3_per_atom": 14.16, "magnetic_order": "antiferromagnetic", "kind_of_order_is_decided_in_this_method": true, "net_moment_μB_per_formula_unit": 0.0, "formation_energy_with_spin_orbit_eV_per_atom": -3.604, "band_gap_with_spin_orbit_eV": 0.0, "states_at_fermi_level_with_spin_orbit_per_eV_per_atom": 0.36, "dimensions_of_bonding": 3, "is_polar": true, "nearest_neighbours_Å": {"Am–O": 2.21, "Ce–O": 2.3}, "neighbours": {"Ce1, Ce2, Ce4 and Ce5": "8 O at 2.32 to 2.39 Å [CeO₈ cube]", "Ce3": "8 O (7 at 2.30 to 2.38 and 1 at 2.68 Å) [CeO₈ cube]", "Am1": "5 O (1 at 2.21 and 4 at 2.26 Å) [distorted AmO₅ trigonal bipyramid]", "Am2": "7 O (1 at 2.31, 3 at 2.33 and 3 at 2.50 Å)", "O1, O2, O5, O6, O7, O10, O11 and O13": "4 Ce at 2.30 to 2.39 Å", "O3": "3 Am at 2.33 Å and 1 Ce at 2.36 Å", "O4": "3 Am at 2.26 Å and 1 Ce at 2.68 Å", "O8": "4 Am (1 at 2.21 and 3 at 2.50 Å)", "O9 and O12": "1 Am at 2.26 to 2.31 Å and 3 Ce at 2.35 to 2.38 Å"}, "shortest_distances_of_other_pairs_Å": {"Ce–Am": 3.8, "Ce–Ce": 3.84, "Am–Am": 3.85}, "lowest_mixture_of_other_formulas": [{"formula": "Ce4Am2O11", "space_group": "C2", "share_of_atoms": 0.85, "formation_energy_eV_per_atom": -3.569, "structure_is_by_analogy": true}, {"formula": "CeO2", "space_group": "Fm-3m", "share_of_atoms": 0.15, "formation_energy_eV_per_atom": -3.718, "structure_is_from": "the Materials Project"}], "energy_above_that_mixture_meV_per_atom": 13}, "notes_on_the_results": {"notes": ["Three compounds that might be among its lowest competing phases, Ce₃AmO₆ (structure by analogy, space group P1, with 40 atoms in its primitive cell), Ce₅Am₃O₁₂ (structure by analogy, space group I2_12_12_1, with 40 atoms in its primitive cell) and Ce₅Am₁₁O₂₄ (structure by analogy, space group P1, with 40 atoms in its primitive cell), went uncalculated, so the energy above the hull may be too low.", "The states at the Fermi level are averaged over about 0.1 eV. Its bands overlap so little that this average may be what gives it most of them, so they and the Sommerfeld coefficient are only rough.", "Through their 8 O, Ce1, Ce4 and Ce5 each share edges with 12 Ce. Through their 8 O, Ce2 and Ce3 each share edges with 9 Ce and 3 Am. Through its 5 O, Am1 shares edges with 3 Ce, and corners with 9 Am (Am–O–Am 116 to 117°). Through its 7 O, Am2 shares edges with 3 Ce and 6 Am, and corners with 3 Am.", "The relaxed crystal is itself among the listed phases, one built by analogy with a form of Ce₅Sm₂O₁₃.", "It has no gap, as the valence and conduction bands overlap, by at least 0.15 eV. r²SCAN puts the filled 5f levels of americium too high and the empty ones too low, which can close a gap. Such salts are usually insulators, so the real crystal may well have a gap.", "With spin–orbit coupling it has no gap, as the valence and conduction bands overlap by at least 0.06 eV. Without it there is none, as they overlap by at least 0.15 eV. The two overlaps come from different k-points, so a change in them needn't all be the coupling's."]}, "run_times": {"relaxation_and_ground_state": ["r²SCAN single point, 4 runs (20 atoms, spin-polarised): from 3.6 min (49 k-points, light settings) to 6.1 min (49 k-points) on 4 vCPUs (Intel Xeon), summing to 19 min.", "r²SCAN single point, 22 runs (spin-polarised): from 50 s (20 atoms, 49 k-points, light settings) to 2.2 h (40 atoms, 49 k-points, light settings) on 16 vCPUs, summing to 6.6 h.", "r²SCAN single point (80 atoms, 128 k-points, spin-polarised): 63 min on 32 vCPUs (Intel Xeon).", "r²SCAN relaxation, 2 runs (spin-polarised): 13 min (20 atoms, 169 k-points, 8 steps) and 83 min (80 atoms, 36 k-points, 7 steps) on 16 vCPUs (Intel Xeon).", "r²SCAN single point with band energies, 2 runs (40 atoms, 256 k-points, spin-polarised): 19 min (bands at 21 k-points) and 21 min (bands at 57 k-points) on 16 vCPUs (Intel Xeon).", "r²SCAN single point with band energies, 2 runs (40 atoms, 256 k-points, spin-polarised): 11 min (bands at 21 k-points) and 28 min (bands at 57 k-points) on 32 vCPUs.", "r²SCAN single point with density of states (40 atoms, 64 k-points, 512-point k-mesh for the density of states, spin-polarised): 4.5 min on 16 vCPUs (Intel Xeon).", "r²SCAN+SOC single point with density of states (40 atoms, 64 k-points, 512-point k-mesh for the density of states): 42 min on 16 vCPUs (Intel Xeon).", "r²SCAN+SOC single point with band energies (40 atoms, 64 k-points, bands at 11 k-points): 28 min on 16 vCPUs (Intel Xeon).", "Together these used 218 vCPU-hours."]}}